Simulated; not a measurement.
{"formula": "Ba6Te3SeS2", "space_group": "C2/m", "property": "point defect", "of": {"defect": "N on Te's site", "site": ["Te", "4g", 0, 0.3351, 0]}, "method": {"name": "DD-RSH-CAM supercell at one k-point, with the atoms held where r²SCAN+rVV10 left them after a search in PBEsol, and corrected for its size", "program": "VASP 6.6.1, with our DFT code for the band gap and the permittivities, and pydefect 0.10.1 for the correction", "known_error": "Four deep acceptors' levels were 0.4 to 1.2 eV deeper than measured."}, "notes": ["Charges from +1 to −1 were calculated, in a supercell of 48 atoms whose images lie 12.6 Å apart. There, at one mean-value k-point, away from Γ, VASP relaxed 13 defect structures with PBEsol, and then, with r²SCAN+rVV10, the best at each charge that the defect held. A relaxation stops, often at its first step in the second functional, once it is predicted to gain under 4 meV more in the first or 8 meV in the second, and that gain is counted. One that runs out of steps may have up to 50 meV left. The size correction (after Kumagai and Oba) uses a static permittivity of 12.1 to 12.3 by axis. Of two sites it is on the one that is lowest at a charge of −1, by 0.01 eV in PBEsol. Its other charges were started only there, and on another site its levels may differ.", "Each charge's spin was chosen at a k-point that splits degenerate levels, and in PBEsol unless another came close there, so a higher one may be the true one. Only the nearest neighbours are listed, so longer bonds may be left out.", "The remaining notes are on the crystal's structure and ground state.", "The gap in r²SCAN+rVV10 is typically 20 to 30% too narrow, by our tests.", "With spin–orbit coupling a gap in r²SCAN+rVV10 is usually too narrow, so it needn't be nearer the real one than the gap without."], "structure": {"cell": {"a": 8.233, "b": 14.259, "c": 8.277, "beta": 109.37}, "sites": [["Ba", "4i", 0.2376, 0, 0.729], ["Ba", "8j", 0.246, 0.3306, 0.73], ["Te", "2a", 0, 0, 0], ["Te", "4g", 0, 0.3351, 0], ["Se", "2d", 0, 0.5, 0.5], ["S", "4h", 0, 0.167, 0.5]], "relaxed_in": "r²SCAN+rVV10", "starting_structure": "a calculated one from the Alexandria database"}, "values": {"host_band_gap_eV": 2.88, "stable_charges": [1, 0, -1], "transition_levels": [{"charges": "+1/0", "above_valence_band_eV": 1.42, "below_conduction_band_eV": 1.45}, {"charges": "0/-1", "above_valence_band_eV": 1.97, "below_conduction_band_eV": 0.91}]}, "ground_state": {"method": "r²SCAN+rVV10", "program": "our DFT code", "energy_above_hull_meV_per_atom": 26, "magnetic_order": "none"}, "notes_on_the_results": {"notes": ["VASP then ran DD-RSH-CAM on three of the defect's structures and on the perfect cell, with the atoms held. Those are the states that were stable in r²SCAN or might become so, and the hybrid hasn't tested any other charge. The valence-band top is the perfect cell's highest level, moved by r²SCAN's step from its k-point to the true top, and the gap of 2.9 eV is DD-RSH-CAM's by our DFT code. These values leave out spin–orbit coupling, which narrows the ground state's gap by 0.23 eV. DD-RSH-CAM's share of exact exchange falls from 100% at short range to 20% at long range, which is the inverse of the crystal's electronic permittivity, and is half way between at 0.4 Å.", "As the Fermi level rises through the gap, the defect's charge goes from +1 to 0, then −1. (+1/0) lies 1.42 eV above the valence-band top and 1.45 eV below the conduction-band bottom. (0/−1) lies 1.97 eV above the valence-band top and 0.91 eV below the conduction-band bottom.", "Counting from the valence-band top, the study from r²SCAN+rVV10's energies, in HSE06's gap of 2.3 eV, has (+1/0) at 0.54 eV; (0/−1) at 1.33 eV. That puts (+1/0) 1.80 eV and (0/−1) 1.02 eV below HSE06's conduction-band bottom.", "At a charge of −1, it has 4 Ba at 2.66 to 2.74 Å, where Te had 6 Ba at 3.44 to 3.48 Å (of which 2 Ba are now 3.84 to 3.91 Å away), and lies 0.5 Å off the site, and 2 Ba atoms have moved 0.7 to 0.9 Å towards the defect's site. At a charge of 0, with one unpaired electron and 91% of the atoms' spin on one N, it has 4 Ba at 2.61 to 3.42 Å, where Te had 6 Ba at 3.44 to 3.48 Å (of which 2 Ba are now 3.79 to 4.00 Å away), and lies 0.6 Å off the site. At a charge of +1, with two unpaired electrons and 96% of the atoms' spin on one N, it has 3 Ba at 3.00 to 3.03 Å, where Te had 6 Ba at 3.44 to 3.48 Å (of which 3 Ba are now 3.90 to 3.94 Å away), and lies 0.6 Å off the site."]}, "run_times": {"this_property": ["Our DFT code, r²SCAN DFPT permittivity and Born charges with their ground state (12 atoms, 32 k-points, further k-points of its own for the field's response): 34 s on 16 vCPUs (AMD EPYC).", "Our DFT code, RPA@r²SCAN dielectric matrix at one q-point with its ground state (12 atoms, 1 k-point, 1,912 empty bands, 150 eV screening cutoff): 40 s on 16 vCPUs (Intel Xeon).", "Our DFT code, DD-RSH-CAM single point (12 atoms, 3×3×3 k-mesh): 2.4 min on 16 vCPUs (Intel Xeon).", "Our DFT code, DD-RSH-CAM's screened stand-in single point with band energies (12 atoms, 3×3×3 k-mesh, bands at 3 k-points): 2.1 min on 16 vCPUs (AMD EPYC).", "Our DFT code, r²SCAN single point, 2 runs (12 atoms): 15 s (3×3×3 k-mesh) and 36 s (100 k-points) on 4 vCPUs (AMD EPYC).", "Our DFT code, r²SCAN single point with band energies, 3 runs (12 atoms, 3×3×3 k-mesh): from 11 s (bands at 47 k-points) to 21 s (bands at 75 k-points) on 16 vCPUs (AMD EPYC), summing to 43 s.", "Our DFT code, HSE06 single point with band energies (12 atoms, 3×3×3 k-mesh, bands at 3 k-points): 3.8 min on 16 vCPUs (Intel Xeon).", "Our DFT code, r²SCAN single point with band energies (12 atoms, 36 k-points, bands at 4 k-points): 29 s on 4 vCPUs (Intel Xeon).", "Our DFT code, r²SCAN DFPT Γ-point phonons, permittivity and Born charges with their ground state (12 atoms, 32 k-points, further k-points of its own for the field's response): 98 s on 16 vCPUs (Intel Xeon).", "pydefect, finite-size charge corrections, 13 runs: 1 to 4 s each on 4 vCPUs, summing to 29 s.", "Its runs, timed or not, include those on the perfect crystal, and the semilocal search for the defect's structures."]}}